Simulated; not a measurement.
{"formula": "CaScAlSiO6", "space_group": "C2", "property": "Seebeck coefficient against doping and temperature", "of": {"carriers": "holes"}, "method": {"name": "Boltzmann equation at a constant relaxation time, on HSE06's bands with spin–orbit coupling, as our own script fitted them to its levels and r²SCAN's", "program": "The DFT code and BoltzTraP2 26.3.1", "known_error": "In our only tests with gaps over 1 eV in r²SCAN, on three oxides and TiCoSb, whose gaps reach 2.2 eV, it fell short of all 14 measured coefficients, typically by a third."}, "notes": ["BoltzTraP2 interpolated the bands from 107 k-points that symmetry leaves distinct, and misses further points near the edges by about 3 meV.", "Each mass is that of one parabolic band with as many holes and the same conductivity or Seebeck coefficient.", "The values without an axis are for grains of all orientations side by side. In so low a symmetry the axes are the conductivity's principal ones, which are found anew at each doping and temperature.", "While one sign of carrier conducts, the coefficient depends on how the relaxation time changes with energy, and not on its length. The second set of values has scattering in proportion to the density of states, which in doped crystals missed measurements by more, nearly always falling short, and sometimes had the wrong sign.", "Doping only moves the Fermi level in the static crystal's bands, which is crude at 10²¹ per cm³. Phonon drag and polarons are left out, and whether the crystal can be so doped or so heated isn't calculated.", "The remaining notes are on the crystal's structure and ground state.", "The gap in r²SCAN is typically 20 to 30% too narrow, by our tests."], "caution": "Some of these results are doubtful; see the notes after them.", "structure": {"cell": {"a": 9.913, "b": 8.987, "c": 5.466, "beta": 106.07}, "sites": [["Ca", "2a", 0, 0, 0], ["Ca", "2b", 0, 0.3779, 0.5], ["Sc", "2a", 0, 0.5903, 0], ["Sc", "2b", 0, 0.7828, 0.5], ["Al", "4c", 0.2109, 0.094, 0.5172], ["Si", "4c", 0.2071, 0.2777, 0.0146], ["O", "4c", 0.1062, 0.5935, 0.3822], ["O", "4c", 0.121, 0.7755, 0.8963], ["O", "4c", 0.1291, 0.9283, 0.4081], ["O", "4c", 0.1386, 0.4386, 0.9254], ["O", "4c", 0.146, 0.1709, 0.7626], ["O", "4c", 0.1475, 0.2117, 0.2439]], "relaxed_in": "r²SCAN", "starting_structure": "a calculated one from the Alexandria database"}, "values": {"net_doping_per_cm3": [1e+18, 1e+19, 1e+20, 1e+21], "seebeck_coefficient_microvolt_per_K": {"300 K": [754, 556, 358, 165], "600 K": [794, 595, 396, 195], "900 K": [812, 614, 415, 214]}, "seebeck_coefficient_with_scattering_by_density_of_states_microvolt_per_K": {"300 K": [723, 525, 330, 159], "600 K": [823, 625, 427, 235], "900 K": [852, 654, 456, 257]}, "seebeck_coefficient_by_axis_microvolt_per_K": {"best conducting": {"300 K": [746, 548, 350, 160], "600 K": [793, 594, 396, 195], "900 K": [809, 610, 412, 210]}, "second": {"300 K": [746, 548, 350, 156], "600 K": [789, 591, 392, 191], "900 K": [814, 615, 417, 216]}, "third": {"300 K": [784, 586, 387, 186], "600 K": [801, 603, 404, 198], "900 K": [816, 618, 419, 216]}}, "conductivity_over_relaxation_time_1e18_per_ohm_m_s": {"300 K": [0.0023, 0.023, 0.23, 2.0], "600 K": [0.0015, 0.015, 0.15, 1.4], "900 K": [0.0012, 0.012, 0.12, 1.1]}, "conductivity_over_relaxation_time_by_axis_1e18_per_ohm_m_s": {"best conducting": {"300 K": [0.0032, 0.032, 0.31, 2.6], "600 K": [0.002, 0.02, 0.2, 1.8], "900 K": [0.0016, 0.016, 0.16, 1.5]}, "second": {"300 K": [0.0024, 0.024, 0.23, 2.0], "600 K": [0.0015, 0.015, 0.15, 1.3], "900 K": [0.0012, 0.012, 0.11, 1.1]}, "third": {"300 K": [0.0015, 0.015, 0.15, 1.5], "600 K": [0.0011, 0.011, 0.11, 1.1], "900 K": [0.00092, 0.0092, 0.092, 0.86]}}, "fermi_level_below_the_valence_band_top_eV": {"300 K": [-0.18, -0.12, -0.06, 0.01], "600 K": [-0.4, -0.28, -0.16, -0.03], "900 K": [-0.63, -0.45, -0.27, -0.08]}, "conductivity_mass_in_electron_masses": {"300 K": [12, 12, 12, 14], "600 K": [18, 18, 18, 20], "900 K": [23, 23, 23, 25]}, "seebeck_mass_in_electron_masses": {"300 K": [7.5, 7.5, 7.5, 7.0], "600 K": [5.1, 5.1, 5.1, 4.6], "900 K": [3.9, 3.9, 3.9, 3.6]}, "highest_power_factor_over_relaxation_time_1e10_W_per_m_K2_s": {"300 K": 5.6, "600 K": 5.4, "900 K": 5.2}, "doping_at_that_power_factor_per_cm3": {"300 K": 8e+20, "600 K": 1e+21, "900 K": 1e+21}, "seebeck_coefficient_at_that_power_factor_microvolt_per_K": {"300 K": 187, "600 K": 198, "900 K": 214}, "gap_of_these_bands_eV": 6.71}, "ground_state": {"method": "r²SCAN", "program": "dft", "energy_above_hull_meV_per_atom": 12, "magnetic_order": "none"}, "notes_on_the_results": {"notes": ["The holes are so heavy that they may hop rather than move in bands, which the calculation assumes.", "The bands are r²SCAN's, corrected by a fit to HSE06's own levels at 62 k-points. Near the edges the fit misses a point that is left out of it by about 24 meV, on average.", "The bands have a gap of 6.71 eV, against a gap of 5.35 eV in r²SCAN with spin–orbit coupling.", "Within 0.3 eV of their top, the valence bands have maxima at Γ (one valley) and at the zone-boundary point k = (1, 0, 0) (one valley, 0.26 eV lower). Here k is in the reciprocal axes of the conventional cell. Near the conduction band's bottom the fit misses one of HSE06's own levels by 92 meV. Valleys with a barrier of under 15 meV between them count as one.", "The highest power factor is sought among the dopings of 10¹⁷ to 10²¹ per cm³ that give the coefficient the carriers' own sign, and leave the Fermi level within 0.5 eV of the gap. At 900 K it is still rising at one of those limits."]}, "run_times": {"this_property": ["r²SCAN+SOC single point with band energies, 4 runs (20 atoms, 45 k-points): from 20 s (bands at 8 k-points) to 64 s (bands at 74 k-points) on 16 vCPUs (AMD EPYC), summing to 2.6 min.", "Gaussian-process model of a hybrid's correction to the bands, 5 runs: 1 to 3 s each on 4 vCPUs (AMD EPYC), summing to 10 s.", "HSE06+SOC single point with band energies, 4 runs (20 atoms, 18 k-points, light settings): from 2.5 min (bands at 12 k-points) to 3.8 min (bands at 18 k-points) on 16 vCPUs (AMD EPYC), summing to 12 min.", "BoltzTraP2, band interpolation and Boltzmann transport (20 atoms, 30 bands, 107 irreducible k-points): 8 s on 4 vCPUs (AMD EPYC).", "BoltzTraP2, band interpolation and search for valleys (20 atoms, 30 bands, 107 irreducible k-points): 2 s on 4 vCPUs (AMD EPYC).", "Together these used 3.8 vCPU-hours."]}}